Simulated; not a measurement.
{"material": "HfO2 with uncompensated vacancies on 6.25% of the O sites, stress-free", "series": ["HfO2 with n uncompensated anion vacancies, in a cell of 32 formula units, stress-free: the number n changes", "Fluorite oxides with 4 uncompensated anion vacancies, in a cell of 32 formula units, stress-free: the host changes"], "method": "Plane-wave PAW DFT in our DFT code, with static nuclei, in a neutral periodic cell of 32 formula units, Hf32O60. Structures were searched with the learned potential PET-MAD, which also proposed the steps, and relaxed on r²SCAN+rVV10's forces at the k-point (¼, ¼, ¼). Values in r²SCAN, PBEsol and LDA are each relaxed again in that functional, on its own lattice, and HSE06's are single points on the r²SCAN+rVV10 structures. Energies, gaps and charges are taken on four k-points that include Γ, after a search for lower electronic states, which also tries spin in the main method, and in the others if the gap is narrow. A gap is between the last filled and the first empty level there, a defect's included. The smooth cutoff is centred at 570 eV, or 510 eV in HSE06. The cell's edges are free and its angles held. The polar phase's long axis is a, its polar and spacer layers alternate along b, and its polar axis is c. Space groups are those of the pure oxides. The starting state was tested for a plateau by relaxing its atoms further, towards 0.001 eV/Å, and then its cell if they moved, and any fall of over 0.5 meV per formula unit was kept. The reversed states and any minimum on a route weren't tested so. Coordinations are Hoppe's effective ones, with their weighted bond lengths. The dopants' and vacancies' sites aren't searched again in the reversed state, so it can differ in energy. Uniform reversal is a climbing elastic band on which the rows of anions along c are held in step, as is the ions' net shift along a and b. The atoms are otherwise free. A barrier is its top over the starting state. That top wasn't tested for a second unstable direction, so a lower way may lie beside it. The polarisation is half the charge that a reversal moves along c, by Berry phases. Those phases, and the images' and the reversed state's energies, are at (¼, ¼, ¼). The steepest slope is the field along c at which the band's own path would run downhill throughout. Nothing is relaxed in a field, so it only estimates the intrinsic coercive field. Real films switch by nuclei and moving walls, at lower fields. The free path holds no atoms, and its barrier depends on the cell's size. It was searched with PET-MAD, on which its way between the saddles rests. The other methods have only the saddle that is highest in the main one. PET-MAD would relax an uncompensated vacancy as a charged one, so it searched with those filled, and DFT refined the summits with them empty. So a path that begins at such a vacancy wasn't looked for.", "known_errors": ["The checks against measurements give mean differences, for r²SCAN+rVV10 unless another method is named. Our marks were set beforehand. A value's is in brackets, and changes between compositions or stresses have to be within 50% of their size, with 80% going the right way.", "The polarisation by the tetragonal route, against spontaneous ones inferred from Y-doped HfO2 films: 12% off on 3 values (mark 20%). This met our marks.", "That polarisation, against √3 times the remanent one of (111) HfO2 films with Ce, Y or Zr: 2.1 times as large on 5 values (mark 20%); the changes are 46% off; 2 of 2 go the right way. This missed our marks. A remanent value counts only the part of a film that is polar and switches.", "The steepest slope of a uniform reversal's energy against its polarisation, on the route where it's least, against the coercive fields along c of (111) HfO2 films with Ce, Y or Zr: 7.7 times as large on 5 values (mark 50%). This missed our marks. Films switch by nuclei and moving walls.", "Barriers have no measured values. Other dopants weren't checked, nor the effects of vacancies or strain.", "VASP's r²SCAN+rVV10 differs by 4% on 22 barriers (of 74 meV per formula unit on average).", "In undoped crystals, on 24 barriers (of 106 meV per formula unit on average), the differences from the RPA are 5% for r²SCAN+rVV10, 7% for r²SCAN, 5% for PBEsol, 9% for LDA and 12% for HSE06.", "The free path is searched twice, the second time harder, and the lower sound one is kept. ", "Our DFT code warns that the Berry phases' mesh is coarse, but 2×2×4 k-points changed 15 polarisations by 0.3% at most.", "Another quasi-random arrangement of the dopants changed 48 uniform barriers by 11% on average, and 37 meV per formula unit at most."], "starting_state": {"r²SCAN+rVV10": {"a_b_c_A": [5.234, 5.011, 5.002], "volume_per_cation_site_A3": 32.79, "by_element": {"Hf": {"coordination": 6.3, "bond_A": 2.125, "bader_charge_e": 2.57}, "O": {"coordination": 3.4, "bond_A": 2.125, "bader_charge_e": -1.37}}, "mean_anion_shifts_from_fluorite_A": {"tetragonal_along_a": 0.368, "polar_along_c": 0.318, "antipolar_along_c": 0.316}}, "gap_eV": {"r²SCAN+rVV10": 0.98, "HSE06": 1.44}}, "uniform_reversal": {"by the tetragonal structure": {"motion": "The threefold oxygens go back through their fluorite sites, and the same layers end polar.", "barrier_meV_per_formula_unit": {"r²SCAN+rVV10": 73.9, "r²SCAN": 73.0, "PBEsol": 70.4, "LDA": 68.5, "HSE06": 67.5}, "polarisation_uC_per_cm2": {"r²SCAN+rVV10": 56.5, "r²SCAN": 54.4, "PBEsol": 57.1, "LDA": 60.0}, "steepest_slope_as_a_field_there_and_back_MV_per_cm": {"r²SCAN+rVV10": [18.1, 18.1], "r²SCAN": [17.9, 17.9], "PBEsol": [17.2, 17.2], "LDA": [18.0, 18.0]}, "reversed_state's_energy_meV_per_formula_unit": {"r²SCAN+rVV10": 0.1, "r²SCAN": 0.1, "PBEsol": 0.1, "LDA": 0.2}, "r²SCAN+rVV10": {"tetragonal_minimum": "yes", "anions'_mean_travel_against_the_cations_A": 0.637, "effective_charge_of_an_anion_over_that_travel_e": -1.94, "images": {"charge_switched_uC_per_cm2": [0.0, 7.3, 14.3, 21.2, 27.8, 34.2, 56.1, 78.7, 85.1, 91.7, 98.7, 105.6, 113.0], "energy_meV_per_formula_unit": [0.0, 9.6, 33.1, 57.0, 70.0, 73.6, 64.8, 73.8, 70.2, 57.2, 33.4, 9.8, 0.1], "largest_force_left_eV_per_A": 0.05}}, "top": {"r²SCAN+rVV10": {"a_b_c_A": [5.191, 5.03, 5.035], "volume_per_cation_site_A3": 32.87, "by_element": {"Hf": {"coordination": 6.1, "bond_A": 2.125, "bader_charge_e": 2.58}, "O": {"coordination": 3.2, "bond_A": 2.126, "bader_charge_e": -1.37}}, "mean_anion_shifts_from_fluorite_A": {"tetragonal_along_a": 0.285, "polar_along_c": -0.111, "antipolar_along_c": -0.073}}, "gap_eV": {"r²SCAN+rVV10": 0.94, "HSE06": 1.35}}}, "with the layers changing roles": {"motion": "The spacer layers turn polar as the polar ones turn into spacers. Halfway is the Pbcn structure, or the tetragonal one where the antipolar shift vanishes.", "barrier_meV_per_formula_unit": {"r²SCAN+rVV10": 74.5, "r²SCAN": 73.6, "PBEsol": 70.8, "LDA": 68.9, "HSE06": 68.2}, "polarisation_uC_per_cm2": {"r²SCAN+rVV10": 54.5, "r²SCAN": 52.4, "PBEsol": 55.6, "LDA": 58.6}, "steepest_slope_as_a_field_there_and_back_MV_per_cm": {"r²SCAN+rVV10": [18.2, 11.9], "r²SCAN": [18.1, 11.8], "PBEsol": [17.4, 11.8], "LDA": [18.0, 12.0]}, "reversed_state's_energy_meV_per_formula_unit": {"r²SCAN+rVV10": 25.0, "r²SCAN": 24.7, "PBEsol": 20.3, "LDA": 17.1}, "antipolar_shift_near_halfway_A": {"r²SCAN+rVV10": 0.01, "r²SCAN": 0.0, "PBEsol": 0.0, "LDA": 0.0}, "r²SCAN+rVV10": {"anions'_mean_travel_against_the_cations_A": 0.577, "effective_charge_of_an_anion_over_that_travel_e": -2.06, "images": {"charge_switched_uC_per_cm2": [0.0, 3.1, 6.1, 9.0, 11.7, 14.6, 17.5, 20.5, 23.8, 27.1, 30.7, 34.5, 39.6, 43.6, 49.5, 56.0, 63.5, 68.9, 73.1, 78.0, 81.8, 85.4, 88.9, 92.3, 95.6, 98.8, 102.2, 105.6, 109.0], "energy_meV_per_formula_unit": [0.0, 1.9, 7.0, 14.7, 24.3, 35.0, 45.7, 55.5, 63.7, 69.7, 73.2, 74.2, 73.1, 69.8, 66.6, 65.9, 67.1, 69.9, 72.2, 72.5, 70.7, 66.6, 60.5, 53.0, 45.1, 37.4, 31.0, 26.6, 25.0], "largest_force_left_eV_per_A": 0.07}}, "top": {"r²SCAN+rVV10": {"a_b_c_A": [5.189, 5.031, 5.035], "volume_per_cation_site_A3": 32.86, "by_element": {"Hf": {"coordination": 6.1, "bond_A": 2.126, "bader_charge_e": 2.58}, "O": {"coordination": 3.2, "bond_A": 2.126, "bader_charge_e": -1.37}}, "mean_anion_shifts_from_fluorite_A": {"tetragonal_along_a": 0.283, "polar_along_c": 0.11, "antipolar_along_c": 0.07}}, "gap_eV": {"r²SCAN+rVV10": 0.94, "HSE06": 1.34}}}, "across the cation planes": {"motion": "The threefold oxygens go on through a plane of cations, by the Pbcm structure. That moves charge the opposite way to the other two routes.", "barrier_meV_per_formula_unit": {"r²SCAN+rVV10": 114.7, "r²SCAN": 134.1, "PBEsol": 112.4, "LDA": 96.3, "HSE06": 153.5}, "polarisation_uC_per_cm2": {"r²SCAN+rVV10": 65.7, "r²SCAN": 67.1, "PBEsol": 65.1, "LDA": 64.3}, "steepest_slope_as_a_field_there_and_back_MV_per_cm": {"r²SCAN+rVV10": [13.5, 13.4], "r²SCAN": [15.0, 15.0], "PBEsol": [13.3, 13.3], "LDA": [12.2, 12.2]}, "reversed_state's_energy_meV_per_formula_unit": {"r²SCAN+rVV10": 0.0, "r²SCAN": 0.0, "PBEsol": 0.0, "LDA": 0.0}, "r²SCAN+rVV10": {"anions'_mean_travel_against_the_cations_A": 0.697, "effective_charge_of_an_anion_over_that_travel_e": -2.06, "images": {"charge_switched_uC_per_cm2": [0.0, 7.6, 18.1, 31.9, 48.1, 65.7, 83.1, 99.4, 113.3, 123.7, 131.3], "energy_meV_per_formula_unit": [0.0, 8.0, 33.5, 70.5, 102.3, 114.7, 102.4, 70.8, 33.6, 8.1, 0.0], "largest_force_left_eV_per_A": 0.06}}, "top": {"r²SCAN+rVV10": {"a_b_c_A": [5.27, 5.002, 4.782], "volume_per_cation_site_A3": 31.51, "by_element": {"Hf": {"coordination": 6.0, "bond_A": 2.122, "bader_charge_e": 2.56}, "O": {"coordination": 3.2, "bond_A": 2.114, "bader_charge_e": -1.36}}, "mean_anion_shifts_from_fluorite_A": {"tetragonal_along_a": 0.406, "polar_along_c": 0.638, "antipolar_along_c": 0.638}}, "gap_eV": {"r²SCAN+rVV10": 1.7, "HSE06": 2.25}}}}, "easiest_uniform_route": {"r²SCAN+rVV10": "by the tetragonal structure or with the layers changing roles (within 2 meV)", "r²SCAN": "by the tetragonal structure or with the layers changing roles (within 2 meV)", "PBEsol": "by the tetragonal structure or with the layers changing roles (within 2 meV)", "HSE06": "by the tetragonal structure or with the layers changing roles (within 2 meV)"}, "lowest_free_path_found": {"search": "PET-MAD relaxed 14 paths, towards 3 reversed states. The one that was kept, by its r²SCAN+rVV10 top, began as the route across the cation planes, taken by single rows of oxygen. It has 6 high summits in PET-MAD, of which r²SCAN+rVV10 refined 4.", "barrier_meV_per_formula_unit": {"r²SCAN+rVV10": 50.2, "r²SCAN": 56.0, "PBEsol": 47.9, "HSE06": 62.9}, "PET-MAD": {"deepest_well_on_the_way_under_both_polar_states_meV_per_formula_unit": 13}, "r²SCAN+rVV10": {"barrier_eV_per_cell": 1.61, "barrier_over_the_lowest_uniform_one": 0.68, "rows_of_oxygen_at_the_top": {"under a fifth of the way": 0, "on their way": 4, "over four fifths of the way": 4}}, "top": {"r²SCAN+rVV10": {"a_b_c_A": [5.234, 4.987, 4.964], "volume_per_cation_site_A3": 32.39, "by_element": {"Hf": {"coordination": 6.2, "bond_A": 2.124, "bader_charge_e": 2.56}, "O": {"coordination": 3.3, "bond_A": 2.121, "bader_charge_e": -1.37}}, "mean_anion_shifts_from_fluorite_A": {"tetragonal_along_a": 0.356, "polar_along_c": 0.814, "antipolar_along_c": 0.813}}, "gap_eV": {"r²SCAN+rVV10": 1.29, "HSE06": 1.79}}}, "changes": {"from": "HfO2, stress-free", "the barrier to uniform reversal by the tetragonal structure, in meV per formula unit": {"r²SCAN+rVV10": -11.7, "r²SCAN": -11.6, "PBEsol": -9.4, "LDA": -10.4, "HSE06": -12.7, "methods_agree_on_the_sign": "yes"}, "the barrier to uniform reversal with the layers changing roles, in meV per formula unit": "Not compared, as the two cases' bands pass by different structures halfway.", "the barrier to uniform reversal across the cation planes, in meV per formula unit": {"r²SCAN+rVV10": -53.0, "r²SCAN": -47.9, "PBEsol": -58.1, "LDA": -69.9, "HSE06": -46.6, "methods_agree_on_the_sign": "yes"}, "the barrier on the lowest free path found, in meV per formula unit": {"r²SCAN+rVV10": -10.7, "r²SCAN": -9.4, "PBEsol": -12.1, "methods_agree_on_the_sign": "yes among these, but there is no value in LDA"}, "the polarisation that reverses by the tetragonal structure, in μC/cm²": {"r²SCAN+rVV10": 2.6, "r²SCAN": 2.2, "PBEsol": 2.7, "LDA": 3.1, "methods_agree_on_the_sign": "yes"}, "the polarisation that reverses across the cation planes, in μC/cm²": {"r²SCAN+rVV10": -2.5, "r²SCAN": -2.2, "PBEsol": -2.6, "LDA": -3.1, "methods_agree_on_the_sign": "yes"}}, "r²SCAN+rVV10_structure_at_the_top_by_the_tetragonal_structure": {"cell_A": [[10.382, 0.0, 0.0], [0.0, 10.061, 0.0], [0.0, 0.0, 10.07]], "fractional_positions": {"Hf": "0.9917 0.0072 0.0336; 0.9945 0.9994 0.5253; 0.9979 0.2479 0.2742; 0.0103 0.2462 0.7800; 0.9988 0.5012 0.0262; 0.9943 0.5012 0.5273; 0.0045 0.7503 0.2782; 0.0084 0.7472 0.7787; 0.2479 0.0020 0.2743; 0.2603 0.0037 0.7799; 0.2418 0.2427 0.0336; 0.2445 0.2504 0.5253; 0.2544 0.4996 0.2782; 0.2583 0.5026 0.7787; 0.2489 0.7487 0.0263; 0.2443 0.7485 0.5274; 0.4917 0.0072 0.0336; 0.4945 0.9994 0.5253; 0.4979 0.2479 0.2742; 0.5103 0.2462 0.7800; 0.4989 0.5012 0.0262; 0.4943 0.5012 0.5273; 0.5045 0.7502 0.2782; 0.5084 0.7472 0.7787; 0.7479 0.0020 0.2743; 0.7603 0.0037 0.7799; 0.7418 0.2427 0.0336; 0.7445 0.2504 0.5253; 0.7544 0.4996 0.2781; 0.7583 0.5026 0.7787; 0.7489 0.7487 0.0263; 0.7443 0.7485 0.5274", "O": "0.0985 0.1154 0.3903; 0.1497 0.1174 0.6496; 0.1077 0.1159 0.9070; 0.0969 0.3628 0.1359; 0.1510 0.3657 0.3865; 0.0894 0.3612 0.6338; 0.1613 0.3615 0.8842; 0.1494 0.6220 0.1489; 0.1001 0.6175 0.3973; 0.1482 0.6167 0.6491; 0.1068 0.6162 0.9001; 0.0988 0.8777 0.1424; 0.1508 0.8645 0.3894; 0.0890 0.8626 0.6343; 0.1635 0.8593 0.8814; 0.3485 0.1345 0.3905; 0.3997 0.1325 0.6498; 0.3577 0.1341 0.9072; 0.3488 0.3726 0.1421; 0.4008 0.3855 0.3890; 0.3391 0.3873 0.6342; 0.4134 0.3906 0.8813; 0.3994 0.6283 0.1486; 0.3502 0.6326 0.3971; 0.3983 0.6333 0.6489; 0.3568 0.6338 0.9000; 0.3468 0.8876 0.1354; 0.4012 0.8846 0.3860; 0.3393 0.8889 0.6335; 0.4115 0.8887 0.8838; 0.5985 0.1154 0.3903; 0.6497 0.1174 0.6495; 0.6077 0.1159 0.9069; 0.5969 0.3628 0.1359; 0.6510 0.3657 0.3864; 0.5894 0.3612 0.6338; 0.6613 0.3615 0.8842; 0.6494 0.6220 0.1489; 0.6001 0.6175 0.3973; 0.6482 0.6167 0.6491; 0.6068 0.6162 0.9001; 0.5988 0.8777 0.1425; 0.6508 0.8645 0.3894; 0.5890 0.8626 0.6343; 0.6635 0.8593 0.8814; 0.8485 0.1346 0.3904; 0.8997 0.1325 0.6497; 0.8577 0.1340 0.9071; 0.8487 0.3726 0.1420; 0.9008 0.3856 0.3890; 0.8390 0.3873 0.6341; 0.9134 0.3906 0.8813; 0.8994 0.6283 0.1486; 0.8502 0.6326 0.3971; 0.8983 0.6333 0.6489; 0.8568 0.6338 0.9000; 0.8468 0.8876 0.1355; 0.9011 0.8846 0.3860; 0.8394 0.8889 0.6336; 0.9115 0.8886 0.8839"}}, "notes_on_the_results": {"doubts": ["In LDA no saddle was found near the free path's top, so it has no value there."]}, "run_times": ["tighter r²SCAN+rVV10 relaxations of the phases in our DFT code, 5 runs (92 atoms): 50 to 84 s each on 8 vCPUs (AMD EPYC).", "one route's r²SCAN+rVV10 relaxations and elastic bands in our DFT code, with starts and steps from PET-MAD, 3 runs (92 atoms): 1,170 to 4,360 s each on 4 vCPUs (AMD EPYC).", "a search for paths with PET-MAD, and its r²SCAN+rVV10 saddles in our DFT code (92 atoms): 1,613 s on 8 vCPUs (AMD EPYC).", "a search for paths with PET-MAD, and its r²SCAN+rVV10 saddles in our DFT code (92 atoms): 1,497 s on 16 vCPUs (AMD EPYC).", "r²SCAN+rVV10 single points in our DFT code, with a search for lower electronic states and Bader charges (92 atoms): 1,380 s on 16 vCPUs (AMD EPYC).", "the phases, bands and saddle relaxed again in r²SCAN, in our DFT code, with steps from PET-MAD (92 atoms): 2,227 s on 8 vCPUs (AMD EPYC).", "tighter r²SCAN relaxations of the phases in our DFT code (92 atoms): 274 s on 8 vCPUs (AMD EPYC).", "r²SCAN single points in our DFT code, with a search for lower electronic states (92 atoms): 302 s on 16 vCPUs (AMD EPYC).", "the phases, bands and saddle relaxed again in PBEsol, in our DFT code, with steps from PET-MAD (92 atoms): 2,086 s on 8 vCPUs (Intel Xeon).", "tighter PBEsol relaxations of the phases in our DFT code (92 atoms): 195 s on 8 vCPUs (AMD EPYC).", "PBEsol single points in our DFT code, with a search for lower electronic states (92 atoms): 237 s on 16 vCPUs (AMD EPYC).", "the phases, bands and saddle relaxed again in LDA, in our DFT code, with steps from PET-MAD (92 atoms): 1,867 s on 8 vCPUs (AMD EPYC).", "tighter LDA relaxations of the phases in our DFT code (92 atoms): 148 s on 8 vCPUs (AMD EPYC).", "LDA single points in our DFT code, with a search for lower electronic states (92 atoms): 318 s on 16 vCPUs (AMD EPYC).", "HSE06 single points in our DFT code, with a search for lower electronic states (92 atoms): 363 s on one H200.", "r²SCAN+rVV10 single points in our DFT code, with a search for lower electronic states and Berry phases (92 atoms): 1,268 s on 16 vCPUs (AMD EPYC).", "r²SCAN single points in our DFT code, with a search for lower electronic states and Berry phases (92 atoms): 1,226 s on 16 vCPUs (AMD EPYC).", "PBEsol single points in our DFT code, with a search for lower electronic states and Berry phases (92 atoms): 369 s on 16 vCPUs (AMD EPYC).", "LDA single points in our DFT code, with a search for lower electronic states and Berry phases (92 atoms): 483 s on 16 vCPUs (AMD EPYC)."]}